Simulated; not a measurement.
{"reaction": "AlH2Cl → AlHCl + H", "what": "Loss of H from chlorodihydridoaluminium as a radical, in the gas", "about": "Each species is calculated as one uncharged molecule in vacuum, in its lowest form found, whatever its form in a real solid, liquid or vapour. Molecules are chosen to fill series, and some have never been made.", "series": ["Loss of H from MH2Cl as a radical, in the gas", "Loss of X from AlClX2 as a radical, in the gas", "Loss of H from AlH2Z as a radical, in the gas", "Loss of H from AlHₙCl₃₋ₙ as a radical, in the gas"], "method": {"program": "The DFT code, in Gaussian basis sets, with all electrons and scalar relativity (X2C).", "structures": "Shapes, conformers and spins were searched with the learned potential OrbMol-v2. The lowest few of each spin were then relaxed in PBE0-D3(BJ), which also gave the harmonic vibrations. That used x2c-TZVPPall on C and H, and the energies' basis on other atoms.", "energies": "Single points on those structures, each with a search for lower electronic states, in x2c-TZVPPall (quadruple zeta from K on) with added diffuse functions, and with no counterpoise correction. Open shells are unrestricted, and so is a singlet where that lowers it. Each species has the spin that is lowest in ωB97M-V, which is the main method. ωB97M(2) is a double hybrid.", "CCSD(T)": "On restricted Hartree–Fock orbitals, in x2c-TZVPPall, plus MP2's change on going to x2c-QZVPPall with added diffuse functions. Hf to Hg instead have cc-pwCVTZ-PP and cc-pwCVQZ-PP, with core potentials. The valence is correlated, with any shells just under it, and the rest is frozen. It isn't extrapolated to a complete basis.", "thermal_terms": "An ideal gas at 1 bar, of rigid rotors with PBE0-D3(BJ)'s unscaled harmonic vibrations. The entropy of modes under about 100 cm⁻¹ is damped by Grimme's formula. Only one conformer counts, so entropies and free energies of floppy molecules are rough. All the methods share these terms, and the spin–orbit shift.", "charges_and_bond_orders": "Intrinsic charges and spin populations come from the DFT code's own form of intrinsic atomic orbitals, and bond orders are Wiberg–Mayer indices in similar orbitals.", "spin_orbit_coupling": "Only degenerate radicals' first-order lowering is counted, from their PBE0 orbitals, or for a free atom from the DFT code's built-in PBE atom."}, "check_against_measurements": "This reaction counts as unchecked, as the check had too few cases like it. On 36 measured main-group bond enthalpies (nearly all to H, halogens or alkyls, and none of them to Ga or In), ωB97M-V is off by a mean of 10 kJ/mol (3.1%), and passes the marks that were set beforehand.", "check_of_the_search": "Of 139 random reactions that were searched again, with 2.5 times the effort and other random starts, 0 of 263 species and 2 of 32 saddles came out over 4 kJ/mol lower. The largest fall in a barrier was 41 kJ/mol (13%). The reaction enthalpies moved by a mean of 0.1 kJ/mol (0.04%). That leaves out 1 whose repeat hadn't ended.", "products_less_reactants": {"enthalpy_at_298_K_kJ_per_mol": {"ωB97M-V": 356.1, "PBE0-D3(BJ)": 330.2, "r²SCAN-D4": 333.7, "ωB97M(2)": 352.7, "CCSD(T)": 352.9}, "agreement": "The 5 values agree on its sign. They span 26 kJ/mol, or 7% of ωB97M-V's.", "its_parts_kJ_per_mol": {"ωB97M-V electronic energy": 371.3, "spin–orbit shift": 0.0, "PBE0-D3(BJ) zero-point energy": -20.7, "heating to 298 K": 5.5}, "PBE0-D3(BJ)_entropy_at_298_K_J_per_mol_K": 120, "ωB97M-V_Gibbs_energy_at_1_bar_kJ_per_mol": {"298 K": 320, "500 K": 296, "700 K": 270}, "D3(BJ)_dispersion's_part_of_PBE0's_value_kJ_per_mol": 0.6}, "the_broken_bond_in_PBE0-D3(BJ)": {"ligand": "H", "distances_Å": {"Al–H": 1.574}, "bond_order": 0.9, "relaxed_force_constant_N_per_m": 221, "ligand's_intrinsic_charge_e": -0.23, "ligand's_Bader_charge_e": -0.72, "electronic_energy_to_part_the_unrelaxed_fragments_kJ_per_mol": 345, "their_relaxation_afterwards_kJ_per_mol": {"the rest": -1, "the ligand": 0}}, "ceilings_on_the_rate": {"method": "A rough ceiling, as no path was searched: the equilibrium constant, times the rate at which the two products would rejoin if every collision of hard spheres 5 Å across did so, and at most kT/h. A barrier to rejoining, a change of spin or the need to line up makes the real rate lower, perhaps by powers of ten. It's the forward rate alone, in the high-pressure limit, so a small molecule at a reactor's pressure can be far slower, and a surface far faster. The rates aren't checked against measurements, and an error of 10 kJ/mol changes one 8-fold at 300 °C. The methods share their entropies, whose error can be tenfold too, and isn't in the spread.", "200 °C": {"log10_of_the_rate_per_s": {"ωB97M-V": -22.4, "PBE0-D3(BJ)": -19.6, "r²SCAN-D4": -20.0, "ωB97M(2)": -22.1, "CCSD(T)": -22.1}, "spread_across_methods_in_powers_of_ten": 2.9, "in_ωB97M-V": {"set_by": "the products' parting", "ΔH_kJ_per_mol": 358, "log10_of_the_prefactor_of_exp(−ΔH/RT)_per_s": 17.1}}, "300 °C": {"log10_of_the_rate_per_s": {"ωB97M-V": -15.6, "PBE0-D3(BJ)": -13.2, "r²SCAN-D4": -13.5, "ωB97M(2)": -15.3, "CCSD(T)": -15.3}, "spread_across_methods_in_powers_of_ten": 2.4, "in_ωB97M-V": {"set_by": "the products' parting", "ΔH_kJ_per_mol": 359, "log10_of_the_prefactor_of_exp(−ΔH/RT)_per_s": 17.1}}, "400 °C": {"log10_of_the_rate_per_s": {"ωB97M-V": -10.7, "PBE0-D3(BJ)": -8.7, "r²SCAN-D4": -9.0, "ωB97M(2)": -10.5, "CCSD(T)": -10.5}, "spread_across_methods_in_powers_of_ten": 2.0, "in_ωB97M-V": {"set_by": "the products' parting", "ΔH_kJ_per_mol": 359, "log10_of_the_prefactor_of_exp(−ΔH/RT)_per_s": 17.1}}}, "species": [{"species": "AlH2Cl", "name": "chlorodihydridoaluminium", "formula": "H2AlCl", "spin": "singlet", "starts_relaxed": {"by the learned potential": 16, "by DFT, until clearly higher": 3}, "in_PBE0-D3(BJ)": {"bonds_to_the_centre": [{"ligand": "H", "count": 2, "distances_Å": {"Al–H": 1.574}, "bond_order": 0.9, "relaxed_force_constant_N_per_m": 221, "ligand's_intrinsic_charge_e": -0.23}, {"ligand": "Cl", "count": 1, "distances_Å": {"Al–Cl": 2.097}, "bond_order": 0.97, "relaxed_force_constant_N_per_m": 255, "ligand's_intrinsic_charge_e": -0.38}], "angles_degrees": {"Cl–Al–H": [117], "H–Al–H": [125]}, "centre's_charge_e": {"intrinsic": 0.85, "Bader": 2.27}, "dipole_moment_D": 1.29, "highest_filled_level_eV": -8.59, "orbital_gap_eV": 6.91, "zero_point_energy_kJ_per_mol": 37.9, "entropy_at_298_K_J_per_mol_K": 253, "strongest_harmonic_infrared_bands_[cm⁻¹,km/mol]": [[506, 61], [599, 198], [773, 271], [1955, 81], [1972, 207]], "atoms_Å": "Al 0.000 0.000 0.000; H -0.315 -0.168 -1.532; H 1.080 0.975 0.599; Cl -1.105 -1.166 1.348"}}, {"species": "AlHCl", "name": "chlorohydridoaluminium", "formula": "HAlCl", "spin": "doublet", "⟨S²⟩_in_ωB97M-V": 0.752, "starts_relaxed": {"by the learned potential": 8, "by DFT, until clearly higher": 3}, "in_PBE0-D3(BJ)": {"bonds_to_the_centre": [{"ligand": "H", "count": 1, "distances_Å": {"Al–H": 1.602}, "bond_order": 0.91, "relaxed_force_constant_N_per_m": 187, "ligand's_intrinsic_charge_e": -0.21}, {"ligand": "Cl", "count": 1, "distances_Å": {"Al–Cl": 2.112}, "bond_order": 1.01, "relaxed_force_constant_N_per_m": 234, "ligand's_intrinsic_charge_e": -0.38}], "angles_degrees": {"Cl–Al–H": [116]}, "centre's_charge_e": {"intrinsic": 0.58, "Bader": 1.51}, "centre's_intrinsic_spin_population": 0.81, "dipole_moment_D": 1.54, "highest_filled_level_eV": -6.11, "orbital_gap_eV": 3.4, "zero_point_energy_kJ_per_mol": 17.1, "entropy_at_298_K_J_per_mol_K": 258, "strongest_harmonic_infrared_bands_[cm⁻¹,km/mol]": [[500, 46], [557, 133], [1809, 157]], "atoms_Å": "Al 0.000 0.000 0.000; H 0.791 0.331 -1.353; Cl 0.978 -1.316 1.332"}}, {"species": "H", "name": "hydrogen atom", "formula": "H", "smiles": "[H]", "spin": "doublet", "⟨S²⟩_in_ωB97M-V": 0.75}], "run_times": ["search over shapes, conformers and spins, with the learned potential OrbMol-v2, 2 runs (3 to 4 atoms): 8 to 15 s each on 4 vCPUs (AMD EPYC, Intel Xeon).", "PBE0-D3(BJ) relaxations and vibrations, in the DFT code, 3 runs (1 to 4 atoms): 4 to 45 s each on 4 vCPUs (AMD EPYC, Intel Xeon).", "single points in four functionals, with PBE0's charges and bond orders, in the DFT code, 3 runs (1 to 4 atoms): 7 to 20 s each on 4 vCPUs (AMD EPYC, Intel Xeon).", "CCSD(T) in a triple-zeta basis, and MP2 in a quadruple-zeta one, in the DFT code, 3 runs (1 to 4 atoms): 2 to 9 s each on 4 vCPUs (AMD EPYC).", "PBE0-D3(BJ) single points of the two unrelaxed fragments, in the DFT code (3 atoms): 5 s on 4 vCPUs (AMD EPYC)."]}